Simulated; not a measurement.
{"formula": "Sr6Ga2RuO12", "space_group": "C2/m", "property": "band gap", "method": {"name": "HSE06, without phonons or spin–orbit coupling", "program": "dft", "known_error": "In our one test on a magnet of a 4d or 5d metal HSE06's gap was about 2 eV wider than the measured one, and in 44 magnetic insulators of 3d metals it missed by 0.7 eV on average."}, "notes": ["The remaining notes are on the crystal's structure and ground state.", "r²SCAN can choose the wrong magnetic order, or give one to a crystal that really has none."], "caution": "Some of these results are doubtful; see the notes after them.", "structure": {"cell": {"a": 16.57, "b": 5.521, "c": 6.813, "beta": 113.8}, "sites": [["Sr", "4i", 0.1244, 0, 0.7182], ["Sr", "4i", 0.2196, 0, 0.2877], ["Sr", "4i", 0.4522, 0, 0.7078], ["Ga", "4i", 0.3301, 0, 0.999], ["Ru", "2a", 0, 0, 0], ["O", "4e", 0.25, 0.25, 0], ["O", "4i", 0.0522, 0, 0.3137], ["O", "4i", 0.2855, 0, 0.6819], ["O", "4i", 0.3907, 0, 0.3169], ["O", "8j", 0.0808, 0.2445, 0.9995]], "relaxed_in": "r²SCAN", "starting_structure": "a guess, made by putting other elements into another crystal's structure, and relaxing or resizing it with learned potentials"}, "values": {"band_gap_eV": 0.86, "gap_type": null, "least_direct_gap_eV": null}, "ground_state": {"method": "r²SCAN", "program": "dft", "energy_above_hull_meV_per_atom": 17, "band_gap_eV": 0.16, "magnetic_order": "antiferromagnetic"}, "notes_on_the_results": {"notes": ["Whether the gap is direct is left open, since the calculated cell, of 42 atoms, is nearly 6 copies of a smaller one, whose bands it folds together.", "HSE06 can hold up moments and open a false gap in a compound of a 4d or 5d metal that is really a metal, as many ruthenates and molybdates are.", "The remaining notes are on the crystal's structure and ground state.", "In its magnetic order, a distortion strains the crystal by up to 0.7% and shifts atoms by up to 0.04 Å, which is averaged out in the structure that is given.", "The ground state leaves out spin–orbit coupling, which is strong on Ru, and can change or remove the moments, and with them the order and any gap."]}, "run_times": {"this_property": ["HSE06 single point with band energies, 4 runs (42 atoms, 18 k-points, spin-polarised): from 2.1 min (bands at 7 k-points) to 2.7 min (bands at 15 k-points) on 32 vCPUs (AMD EPYC), summing to 9.2 min.", "PBEsol+U single point, 6 runs (42 atoms, 8 k-points, spin-polarised): 26 to 50 s each on 4 vCPUs (AMD EPYC), summing to 3.2 min.", "PBEsol+U search for the lowest filling of the orbitals (42 atoms, 8 k-points, spin-polarised, light settings): 4.6 min on 4 vCPUs (AMD EPYC).", "HSE06 single point with band energies (42 atoms, 18 k-points, bands at 7 k-points, spin-polarised): 19 min on 32 vCPUs (AMD EPYC).", "Together these used 15 vCPU-hours."]}}